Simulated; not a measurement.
{"formula": "AgO", "space_group": "P2_1/c", "property": "lattice thermal conductivity", "of": {"temperature_K": 600}, "method": {"name": "the phonons' Boltzmann equation with three-phonon, four-phonon and isotope scattering, and wave-like tunnelling between branches, on forces from r²SCAN", "program": "The DFT code, phono3py 4.13 and FourPhonon 1.3, with our own scripts for the force constants", "known_error": "In our test of r²SCAN near 300 K on 44 crystals that are bonded in three dimensions, it lay typically 13% above single crystals' measured values and 50% above polycrystals', and one in ten was off by a factor of 2."}, "notes": ["The conductivity is a mean over directions, for the perfect lattice as it is at 0 K, whether or not that survives to this temperature.", "The force constants were fitted to the forces in 178 randomly displaced supercells, without the long-range forces of Born charges, for which the crystal's gap in r²SCAN is too narrow.", "The strongest bonds set the cubic forces' share, which says little of a loosely held atom.", "The carriers' medians are weighted by the heat that each mode carries, and that of the free path needn't be the product of the other two. These medians follow whichever modes still carry the heat, so more scattering can raise them.", "Branches are counted from the lowest at each wavevector.", "The phonons' mesh has 1,215 wavevectors, and a listed mode's share of the heat is that of all its equivalent wavevectors together. The modes nearest Γ also stand for the longer waves that the mesh misses, so their shares, and those of the lowest frequencies, depend on the mesh. The four-phonon rates are sampled at random, so the lifetime and share of a mode that is scattered mostly that way can be far off.", "Tunnelling between branches is in the conductivity, and is left out of the shares of the heat and of the medians.", "The grains' walls are taken to scatter every phonon. The values by axis within one grain have the bulk crystal's tunnelling.", "An element's sites are numbered in the order in which the structure lists them.", "Wavevectors q are in the reciprocal axes of the conventional cell."], "caution": "The crystal's structure or ground state is in some doubt; see the notes after the results.", "structure": {"cell": {"a": 5.797, "b": 3.53, "c": 5.535, "beta": 107.13}, "sites": [["Ag", "2a", 0, 0, 0], ["Ag", "2d", 0.5, 0, 0.5], ["O", "4e", 0.2068, 0.1684, 0.7803]], "relaxed_in": "r²SCAN", "starting_structure": "a measured one from the Crystallography Open Database"}, "values": {"conductivity_W_per_m_K": 3.1, "conductivity_by_axis_W_per_m_K": {"a": 3.3, "b": 2.4, "c": 3.8}, "principal_conductivities_W_per_m_K": [2.4, 3.1, 3.9], "isotopically_pure_conductivity_W_per_m_K": 3.1, "conductivity_in_100_nm_grains_W_per_m_K": 2.7, "conductivity_by_axis_within_one_100_nm_grain_W_per_m_K": {"a": 2.8, "b": 2.1, "c": 3.4}, "frequency_below_which_heat_is_carried_in_100_nm_grains_cm-1": {"50%": 90, "90%": 280}, "percent_of_heat_by_the_lowest_three_branches_in_100_nm_grains": 39, "lattice_thermal_diffusivity_mm2_per_s": 1.1, "isochoric_heat_capacity_MJ_per_m3_K": 2.92, "heat_carriers": {"median_free_path_nm": 4.7, "median_speed_km_per_s": 1.9, "median_lifetime_ps": 2.7, "percent_of_heat_capacity_that_carries_half_the_heat": 5.4}, "frequency_below_which_heat_is_carried_cm-1": {"50%": 78, "90%": 240}, "percent_of_heat_by_frequency_cm-1": {"0 to 50": 41, "50 to 100": 19, "100 to 150": 15, "150 to 200": 11, "200 to 250": 4, "250 to 300": 3, "300 to 350": 2, "350 to 400": 1, "over 400": 4}, "percent_of_heat_by_branch": {"1": 19, "2": 18, "3": 9, "4": 2, "5": 4, "6": 5, "7 to 24": 42}, "modes_that_carry_the_most_heat": [{"branch": 2, "at": "q = (0, 1/15, 1/9)", "equivalent_wavevectors": 4, "frequency_cm-1": 19, "speed_km_per_s": 2.8, "lifetime_ps": 25, "percent_of_heat": 1.4}, {"branch": 1, "at": "q = (0, 1/15, 1/9)", "equivalent_wavevectors": 4, "frequency_cm-1": 15, "speed_km_per_s": 1.9, "lifetime_ps": 47, "percent_of_heat": 1.2}, {"branch": 1, "at": "q = (1/9, 0, −1/9)", "equivalent_wavevectors": 2, "frequency_cm-1": 16, "speed_km_per_s": 2.8, "lifetime_ps": 35, "percent_of_heat": 1.1}, {"branch": 2, "at": "q = (0, 0, 1/9)", "equivalent_wavevectors": 2, "frequency_cm-1": 12, "speed_km_per_s": 2.7, "lifetime_ps": 35, "percent_of_heat": 1.1}, {"branch": 3, "at": "q = (1/9, 0, 0)", "equivalent_wavevectors": 2, "frequency_cm-1": 26, "speed_km_per_s": 3.9, "lifetime_ps": 17, "percent_of_heat": 1.1}, {"branch": 3, "at": "q = (0, 1/15, 0)", "equivalent_wavevectors": 2, "frequency_cm-1": 20, "speed_km_per_s": 3.0, "lifetime_ps": 30, "percent_of_heat": 1.0}, {"branch": 3, "at": "q = (1/9, 1/15, 0)", "equivalent_wavevectors": 4, "frequency_cm-1": 35, "speed_km_per_s": 3.6, "lifetime_ps": 10, "percent_of_heat": 0.9}, {"branch": 2, "at": "q = (0, 1/15, 0)", "equivalent_wavevectors": 2, "frequency_cm-1": 15, "speed_km_per_s": 2.3, "lifetime_ps": 43, "percent_of_heat": 0.9}], "heat_capacity_weighted_anharmonic_linewidth_percent_of_frequency": 3.5, "cubic_forces_at_classical_thermal_displacements_percent_of_harmonic": 26, "four_phonon_percent_of_heat_carrying_phonons_scattering": 23, "tunnelling_percent_of_conductivity": 9}, "ground_state": {"method": "r²SCAN", "program": "dft", "energy_above_hull_meV_per_atom": 0, "magnetic_order": "none"}, "notes_on_the_results": {"notes": ["The direction of the lowest principal value lies along b.", "The conductivity would be 36% higher without four-phonon scattering, and 1% lower in the relaxation-time approximation.", "Our own correction for the longest sound waves, which phono3py's mesh samples poorly, gives 6% of the conductivity.", "Tunnelling isn't calculated again for the mean values without four-phonon scattering, with one isotope of each element and in grains, but is held at 0.28 W/(m K).", "By the fitted force constants, the lowest optical mode at Γ is 56 cm⁻¹, moving the atoms mostly along b, with 97% of its kinetic energy on Ag (91% on Ag2); and the lowest mode of the waves that double the cell, at q = (1/2, 0, 0), is 34 cm⁻¹, moving the atoms mostly along c, with 79% of its kinetic energy on Ag (79% on Ag1) and 21% on O. Under 40 cm⁻¹ the fit can be off by tens of cm⁻¹, and can hide a weak instability.", "A separate calculation of its harmonic spectrum, by frozen waves, found no imaginary mode at its own wavevectors.", "The remaining notes are on the crystal's structure and ground state.", "In r²SCAN, a gap as narrow as this crystal's is often half the real one, or less."]}, "run_times": {"this_property": ["Drawing of randomly displaced supercells: 1 s on 4 vCPUs (AMD EPYC).", "r²SCAN single point, 182 runs: from 10 s (24 atoms, 60 k-points) to 65 s (40 atoms, 80 k-points) on 16 vCPUs (AMD EPYC), summing to 78 min.", "phono3py and FourPhonon, phonon Boltzmann transport with three-phonon scattering and randomly sampled four-phonon processes, after a fit of force constants to given forces (8 atoms, 1,215 three-phonon q-points): 6.0 min on 16 vCPUs (Intel Xeon).", "Together these used 22 vCPU-hours."]}}